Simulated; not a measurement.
{"formula": "Y7SbS5", "space_group": "Cmcm", "property": "electric field gradients and quadrupole couplings", "method": {"name": "r²SCAN", "program": "dft", "known_error": "In our tests on 74 crystals, 83 quadrupole couplings of various elements lay typically 10% from the measured ones, and within 25% four times in five, though small ones can be far off."}, "notes": ["The gradients are for atoms at rest. Vzz is the tensor's principal value of largest size. A coupling is the size of eQVzz/h, for the isotope's tabulated quadrupole moment Q (Stone, IAEA, INDC(NDS)-0833, 2021). A site's number counts its element's sites in the structure's order.", "Spin–orbit coupling is left out, which can move the gradients at and beside Sb. In our tests it moved some heavy elements' by next to nothing, and Bi's in Bi₂Se₃ by over half."], "caution": "Some of these results are doubtful; see the notes after them.", "structure": {"cell": {"a": 3.981, "b": 12.915, "c": 23.277}, "sites": [["Y", "4c", 0, 0.4771, 0.25], ["Y", "8f", 0, 0.0969, 0.6136], ["Y", "8f", 0, 0.1759, 0.1729], ["Y", "8f", 0, 0.3623, 0.5366], ["Sb", "4c", 0, 0.7994, 0.25], ["S", "4a", 0, 0, 0], ["S", "8f", 0, 0.2739, 0.0701], ["S", "8f", 0, 0.4575, 0.6399]], "relaxed_in": "r²SCAN", "starting_structure": "a calculated one from the Alexandria database"}, "values": {"sites": {"Y1": {"Vzz_1e21_V_per_m2": 3.89, "asymmetry": 0.95}, "Y2": {"Vzz_1e21_V_per_m2": 3.99, "asymmetry": 0.07}, "Y3": {"Vzz_1e21_V_per_m2": -2.74, "asymmetry": 0.1}, "Y4": {"Vzz_1e21_V_per_m2": -2.83, "asymmetry": 0.22}, "Sb": {"Vzz_1e21_V_per_m2": -14.1, "asymmetry": 0.66, "Vzz_axis": "along a", "isotope": "121Sb", "quadrupole_coupling_size_MHz": 185, "highest_NQR_line_MHz": 51.9}, "S1": {"Vzz_1e21_V_per_m2": 1.09, "asymmetry": 0.82, "isotope": "33S", "quadrupole_coupling_size_MHz": 1.83, "highest_NQR_line_MHz": 1.01}, "S2": {"Vzz_1e21_V_per_m2": -0.67, "asymmetry": 0.72, "isotope": "33S", "quadrupole_coupling_size_MHz": 1.12, "highest_NQR_line_MHz": 0.606}, "S3": {"Vzz_1e21_V_per_m2": -1.12, "asymmetry": 0.51, "isotope": "33S", "quadrupole_coupling_size_MHz": 1.89, "highest_NQR_line_MHz": 0.983}}}, "ground_state": {"method": "r²SCAN", "program": "dft", "energy_above_hull_meV_per_atom": 4, "magnetic_order": "none"}, "notes_on_the_results": {"notes": ["By Löwdin's projections, Sb's p orbital along the axis of Vzz holds 1.33 electrons, and the two across it 1.28 each on average. These counts move charge from anions to cations, so they compare only between sites with like neighbours, and to about 0.03 electron. In our tests an imbalance of under 0.2 electron followed the gradient poorly.", "At Y1, Y2, Y3, Y4, S1, S2 and S3, a coarser mesh of k-points may change the gradient by up to a quarter, or by 0.04 × 10²¹ V/m² where it is small.", "Where the asymmetry is near 1, Vzz's sign and axis say little."]}, "run_times": {"this_property": ["r²SCAN single point with electric field gradients, 2 runs (26 atoms): 18 s (96 k-points) and 23 s (216 k-points) on 16 vCPUs (AMD EPYC).", "r²SCAN single point (26 atoms, 216 k-points): 37 s on 16 vCPUs (AMD EPYC).", "Together these used 21 vCPU-minutes."]}}